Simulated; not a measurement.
{"formula": "Y2ScCSb", "space_group": "P4/mmm", "property": "electric field gradients and quadrupole couplings", "method": {"name": "r²SCAN", "program": "dft", "known_error": "In our tests on 74 crystals, 83 quadrupole couplings of various elements lay typically 10% from the measured ones, and within 25% four times in five, though small ones can be far off."}, "notes": ["The gradients are for atoms at rest. Vzz is the tensor's principal value of largest size. A coupling is the size of eQVzz/h, for the isotope's tabulated quadrupole moment Q (Stone, IAEA, INDC(NDS)-0833, 2021).", "Spin–orbit coupling is left out, which can move the gradients at and beside Sb. In our tests it moved some heavy elements' by next to nothing, and Bi's in Bi₂Se₃ by over half."], "caution": "Some of these results are doubtful; see the notes after them.", "values": {"sites": {"Y": {"Vzz_1e21_V_per_m2": -24.1, "asymmetry": 0.01}, "Sc": {"Vzz_1e21_V_per_m2": -13.5, "asymmetry": 0.0, "isotope": "45Sc", "quadrupole_coupling_size_MHz": 71.9, "highest_NQR_line_MHz": 15.4}, "C": {"Vzz_1e21_V_per_m2": -0.22, "asymmetry": 0.0}, "Sb": {"Vzz_1e21_V_per_m2": -8.35, "asymmetry": 0.0, "Vzz_axis": "along c", "isotope": "121Sb", "quadrupole_coupling_size_MHz": 110, "highest_NQR_line_MHz": 32.9}}}, "structure": {"cell": {"a": 4.877, "c": 4.54}, "sites": [["Y", "2e", 0, 0.5, 0.5], ["Sc", "1a", 0, 0, 0], ["C", "1b", 0, 0, 0.5], ["Sb", "1c", 0.5, 0.5, 0]], "relaxed_in": "r²SCAN", "starting_structure": "a calculated one from the Alexandria database"}, "ground_state": {"method": "r²SCAN", "program": "dft", "energy_above_hull_meV_per_atom": 91, "magnetic_order": "none"}, "notes_on_the_results": {"notes": ["By Löwdin's projections, Sb's p orbital along the axis of Vzz holds 1.31 electrons, and the two across it 1.29 each on average. These counts move charge from anions to cations, so they compare only between sites with like neighbours, and to about 0.03 electron. In our tests an imbalance of under 0.2 electron followed the gradient poorly.", "At Y, Sc and C, a coarser mesh of k-points may change the gradient by up to a quarter, or by 0.04 × 10²¹ V/m² where it is small."]}, "run_times": {"this_property": ["r²SCAN single point with electric field gradients, 2 runs (5 atoms): 14 s (1,620 k-points) and 26 s (3,600 k-points) on 4 vCPUs (AMD EPYC).", "r²SCAN single point (5 atoms, 784 k-points): 12 s on 4 vCPUs (AMD EPYC).", "Together these used 3.5 vCPU-minutes."]}}